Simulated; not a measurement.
{"formula": "CeTa4O12", "space_group": "I4/mmm", "property": "orbital make-up of the electronic states", "method": {"name": "r²SCAN, with Löwdin's projections of the states", "program": "our DFT code", "known_error": "In our tests on 61 crystals, our DFT code and VASP agreed within 0.05 eV on a centre and 1 point on a share nine times in ten, but another choice of orbitals often changes a share by 10 to 60% of itself, and typically moves a centre by 0.1 eV, or by 0.3 for an early metal's d and 0.7 for a metal's p."}, "notes": ["Our DFT code projects the states on free atoms' orbitals, made orthogonal by Löwdin's method, and our own script averages over energy, so counts and shares are approximate.", "A shell's centre is the mean energy of the middle 80% of its filled states, over all its element's atoms, and its marks are the means around their 10% and 90% points. Its count includes its share of the bonds, so a formally empty shell has one too.", "What a shell has below the lowest energy that is counted, as in the 2s bands of N, O and F, is left out, so its count can be short.", "Energies are from the valence-band top, and states are counted down to −12 eV. A shell may have gaps between its marks, so its centre is a mean and needn't be a level. Weight in a distant band can pull a mark far out, and the centre too.", "The shares of the highest filled and the lowest empty state are means over any states that are degenerate with them. Those within 0.3 eV can differ, since a flatter band nearby can outweigh that state.", "The rest of the states lies in shells that aren't named, such as most elements' outer s, or in no orbital, as between the atoms. Most metals' empty p shells aren't projected on, so their neighbours' counts and shares take in part of that weight.", "The d shell of Ce is wide enough to take in part of the neighbours' states, so its weight in the filled states can be too high.", "These states are calculated without spin–orbit coupling, which would split Ce 4f and Ta 5d.", "The remaining notes are on the crystal's structure and ground state.", "The gap in r²SCAN is typically 20 to 30% too narrow, by our tests."], "structure": {"cell": {"a": 7.815, "c": 7.625}, "sites": [["Ce", "2a", 0, 0, 0], ["Ta", "8f", 0.25, 0.25, 0.25], ["O", "8h", 0.2839, 0.2839, 0], ["O", "16n", 0, 0.2399, 0.1975]], "relaxed_in": "r²SCAN", "starting_structure": "a calculated one from the Alexandria database"}, "values": {"filled_shells": {"Ce 5d": {"electrons_per_atom": 1.3, "centre_eV": -3.48, "lower_mark_eV": -5.1, "upper_mark_eV": -1.5}, "Ce 4f": {"electrons_per_atom": 0.9, "centre_eV": -1.69, "lower_mark_eV": -3.3, "upper_mark_eV": -0.5}, "Ta 5d": {"electrons_per_atom": 2.3, "centre_eV": -3.75, "lower_mark_eV": -5.5, "upper_mark_eV": -1.8}, "O 2p": {"electrons_per_atom": 4.8, "centre_eV": -2.41, "lower_mark_eV": -4.9, "upper_mark_eV": -0.5}}, "shares_within_0.3_eV_of_the_valence_band_top_percent": {"O 2p": 97, "Ce 4f": 1, "Ta 5d": 1, "the rest": 1}, "shares_within_0.3_eV_of_the_conduction_band_bottom_percent": {"Ce 4f": 94, "O 2p": 4, "Ta 5d": 1}, "shares_of_the_highest_filled_state_percent": {"O 2p": 99, "Ta 5d": 1}, "shares_of_the_lowest_empty_state_percent": {"Ce 4f": 90, "Ta 5d": 8, "O 2p": 2, "the rest": 1}}, "ground_state": {"method": "r²SCAN", "program": "our DFT code", "energy_above_hull_meV_per_atom": 49, "magnetic_order": "none"}, "run_times": {"this_property": ["Our DFT code, r²SCAN single point with density of states (17 atoms, 5×5×5 k-mesh, 10×10×10 k-mesh for the density of states): 10 s on 16 vCPUs (AMD EPYC)."]}}